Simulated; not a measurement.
{"formula": "Ba3Zn3(TeO6)(PO4)2", "space_group": "P321", "property": "Pockels effect", "method": {"name": "r²SCAN perturbation theory for χ⁽²⁾, the Raman tensors, the Born charges and the vibrations at Γ, in a clamped cell at 0 K and at low optical frequency", "program": "The DFT code, with our own scripts for combining those by Veithen, Gonze and Ghosez's formula", "known_error": "In our tests on ten bulk crystals with gaps over 1.5 eV in r²SCAN, a main entry was typically 16% from the measured one and 0.6 to 1.3 times it, but three or four times off against films of AlN and GaN, and other entries were rougher."}, "notes": ["r is in Voigt's notation, with x along a and z along c. Symmetry gives the entries that aren't listed, and all change sign in the inverted crystal.", "Each largest value is over all polarisations of the light and directions of the field. The field's sense, which isn't given, is the one that makes r positive, and its parts' signs follow that.", "A field E changes the refractive index n by −n³rE/2.", "A direction in square brackets is a lattice vector's.", "r²SCAN can make the gap of an oxide of Zn far too narrow and the electrons' response too large, as in our tests it made ZnO's d₃₃ three times what Zu et al. (arXiv:2304.14532) measured.", "The values leave out spin–orbit coupling.", "The remaining notes are on the crystal's structure and ground state.", "The gap in r²SCAN is typically 20 to 30% too narrow, by our tests."], "structure": {"cell": {"a": 8.486, "c": 5.294}, "sites": [["Ba", "3e", 0.438, 0, 0], ["Zn", "3f", 0.7657, 0, 0.5], ["P", "2d", "1/3", "2/3", 0.535], ["Te", "1a", 0, 0, 0], ["O", "2d", "1/3", "2/3", 0.2463], ["O", "6g", 0.0982, 0.2164, 0.207], ["O", "6g", 0.1879, 0.7069, 0.645]], "relaxed_in": "r²SCAN", "starting_structure": "a measured one from the Crystallography Open Database"}, "values": {"largest_r_pm_per_V": 1.24, "largest_n3r_pm_per_V": 6.85, "largest_n3r_over_the_permittivity_along_the_field_pm_per_V": 0.63, "of_the_largest_r": {"light_polarised": "along [1 −1 1]", "field": "along [110]", "electrons_part_pm_per_V": 0.49, "ions_part_pm_per_V": 0.75, "clamped_permittivity_along_the_field": 10.9, "vibrations_that_give_most": [{"frequency_cm-1": 166, "part_pm_per_V": 0.37, "kinetic_energy": "47% on O and 39% on Zn"}, {"frequency_cm-1": 127, "part_pm_per_V": 0.29, "kinetic_energy": "38% on Ba, 30% on O and 21% on Te"}, {"frequency_cm-1": 527, "part_pm_per_V": 0.26, "kinetic_energy": "78% on O"}]}, "r_pm_per_V": {"r11": 1.08, "r41": -0.45}, "electrons_parts_pm_per_V": {"r11": 0.55, "r41": 0.0}, "ions_parts_pm_per_V": {"r11": 0.52, "r41": -0.45}, "refractive_indices_for_light_polarised": {"across c": 1.767, "along c": 1.784}}, "ground_state": {"method": "r²SCAN", "program": "dft", "energy_above_hull_meV_per_atom": 0, "magnetic_order": "none"}, "notes_on_the_results": {"notes": ["The electrons' response keeps r²SCAN's own gap, which is about 3.8 eV on its k-mesh, though a mesh can miss the band edges. The cell is clamped, as above its acoustic resonances, so the part that a piezoelectric strain adds is left out.", "The product n³r is largest for about the same light and field as r.", "The ratio of n³r to the clamped permittivity along the field is largest for about the same light and field as r."]}, "run_times": {"this_property": ["r²SCAN DFPT Raman tensors and χ⁽²⁾ with their ground state (23 atoms, 12 k-points, 36-point k-mesh for the density and further k-points of its own for the field's response): 1.7 min on 16 vCPUs (AMD EPYC).", "r²SCAN DFPT Γ-point phonons, permittivity and Born charges with their ground state (23 atoms, 36 k-points, further k-points of its own for the field's response): 63 s on 16 vCPUs (AMD EPYC).", "Together these used 44 vCPU-minutes."]}}